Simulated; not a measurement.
{"formula": "LiPr2IrO6", "space_group": "P2_1/c", "property": "orbital make-up of the electronic states", "method": {"name": "r²SCAN, with Löwdin's projections of the states", "program": "our DFT code", "known_error": "In our tests on 61 crystals, our DFT code and VASP agreed within 0.05 eV on a centre and 1 point on a share nine times in ten, but another choice of orbitals often changes a share by 10 to 60% of itself, and typically moves a centre by 0.1 eV, or by 0.3 for an early metal's d and 0.7 for a metal's p."}, "notes": ["Our DFT code projects the states on free atoms' orbitals, made orthogonal by Löwdin's method, and our own script averages over energy, so counts and shares are approximate.", "A shell's centre is the mean energy of the middle 80% of its filled states, over all its element's atoms, and its marks are the means around their 10% and 90% points. Its count includes its share of the bonds, so a formally empty shell has one too.", "What a shell has below the lowest energy that is counted, as in the 2s bands of N, O and F, is left out, so its count can be short.", "Energies are from the valence-band top, and states are counted down to −12 eV. A shell may have gaps between its marks, so its centre is a mean and needn't be a level. Weight in a distant band can pull a mark far out, and the centre too.", "The shares of the highest filled and the lowest empty state are means over any states that are degenerate with them. Those within 0.3 eV can differ, since a flatter band nearby can outweigh that state.", "The rest of the states lies in shells that aren't named, such as most elements' outer s, or in no orbital, as between the atoms. Most metals' empty p shells aren't projected on, so their neighbours' counts and shares take in part of that weight.", "The d shell of Pr is wide enough to take in part of the neighbours' states, so its weight in the filled states can be too high.", "These states are calculated without spin–orbit coupling, which would split Ir 5d.", "The remaining notes are on the crystal's structure and ground state.", "Pr is calculated as trivalent, with its 4f electrons held in the core, so their moment and levels are left out. Its PAW file is pslibrary's, regenerated with an added f projector that was set by agreement with VASP.", "Pr's filled 4f level can really lie above the anions' bands, and narrow the gap greatly.", "The ground state's values with spin–orbit coupling are our DFT code's without it, plus the changes that VASP finds in r²SCAN, since our DFT code can't add it with our PAW files that hold 4f electrons in the core.", "The magnetic orders were compared without spin–orbit coupling, which is strong on Ir, and can change which is lowest.", "r²SCAN can choose the wrong magnetic order, or give one to a crystal that really has none."], "caution": "The crystal's structure or ground state is in some doubt; see the notes after the results.", "structure": {"cell": {"a": 5.446, "b": 5.708, "c": 9.432, "beta": 123.65}, "sites": [["Li", "2a", 0, 0, 0], ["Pr", "4e", 0.2316, 0.0639, 0.7459], ["Ir", "2d", 0.5, 0, 0.5], ["O", "4e", 0.1586, 0.1942, 0.4537], ["O", "4e", 0.2726, 0.7183, 0.4558], ["O", "4e", 0.3367, 0.0221, 0.2524]], "relaxed_in": "r²SCAN", "starting_structure": "a measured one from the Crystallography Open Database"}, "values": {"filled_shells": {"Pr 5d": {"electrons_per_atom": 1.2, "centre_eV": -3.89, "lower_mark_eV": -6.2, "upper_mark_eV": -1.7}, "Ir 5d": {"electrons_per_atom": 6.3, "centre_eV": -4.54, "lower_mark_eV": -6.6, "upper_mark_eV": -0.3}, "O 2p": {"electrons_per_atom": 4.9, "centre_eV": -3.42, "lower_mark_eV": -6.1, "upper_mark_eV": -1.6}}, "shares_within_0.3_eV_of_the_valence_band_top_percent": {"Ir 5d": 51, "O 2p": 42, "Pr 5d": 5, "the rest": 2}, "shares_within_0.3_eV_of_the_conduction_band_bottom_percent": {"Ir 5d": 54, "O 2p": 39, "Pr 5d": 4, "the rest": 2}, "shares_of_the_highest_filled_state_percent": {"Ir 5d": 51, "O 2p": 42, "Pr 5d": 6, "the rest": 2}, "shares_of_the_lowest_empty_state_percent": {"Ir 5d": 55, "O 2p": 35, "Pr 5d": 7, "the rest": 3}}, "ground_state": {"method": "r²SCAN", "program": "our DFT code", "energy_above_hull_meV_per_atom": 0, "magnetic_order_without_4f_moments": "antiferromagnetic"}, "notes_on_the_results": {"notes": ["The remaining notes are on the crystal's structure and ground state.", "The ground state's band edges weren't searched for again with spin–orbit coupling, so its gap with that may be too wide.", "Without a U, the gap in r²SCAN of a compound with moments on an open d shell can be several times too narrow.", "By the formula's charges, its Ir has four 5d electrons, and in an octahedron spin–orbit coupling usually leaves such an ion with no moment (J = 0). So the real crystal may well have no moments on Ir, and no order of them. In our tests K₂OsBr₆ and Ba₂YIrO₆ kept their moments even with the coupling, though both are really non-magnetic (Warzanowski et al., doi:10.1103/PhysRevB.108.125120, 2023; and Hammerath et al., arXiv:1707.06027, 2017)."]}, "run_times": {"this_property": ["Our DFT code, r²SCAN single point with density of states (40 atoms, 72 k-points, 350-point k-mesh for the density of states, spin-polarised): 5.0 min on 16 vCPUs (AMD EPYC)."]}}